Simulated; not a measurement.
{"formula": "CaScS2F", "space_group": "P4/nmm", "property": "dielectric response", "method": {"name": "r²SCAN perturbation theory, at 0 K", "program": "dft", "known_error": "In our tests against measurements, in r²SCAN, electronic permittivities over 5, in transition metals' compounds, were typically 16% too high (12 crystals), and static ones under 20 in those compounds were 13% off (10, mostly measured at room temperature)."}, "notes": ["In our tests on crystals that have gaps under 1.5 eV and no Pb or Bi, the electronic permittivity was up to 40% off.", "The indices and the reflectance, at normal incidence, hold well below the gap and above the vibrations, and the polarisability is by Clausius and Mossotti's relation. A single permittivity is a mean over directions, and the single index and the reflectance follow from the mean electronic permittivity. The principal indices are listed lowest first, and the birefringence is their spread.", "Tensors have x along a and y in the plane of a and b, and a Born tensor is that of the atom at its site's listed position, with a row for each direction of the field. An element's sites are numbered in the structure's order.", "The listed frequencies are harmonic, at Γ and transverse, with each degenerate set given once. Stability away from Γ wasn't calculated."], "caution": "Some of these results are doubtful; see the notes after them.", "values": {"static_permittivity": 17.6, "electronic_permittivity": 5.29, "ionic_permittivity": 12.3, "refractive_index": 2.3, "principal_refractive_indices": [2.207, 2.344, 2.344], "birefringence": 0.136, "reflectance_below_the_gap": 0.155, "electronic_polarisability_Å3_per_formula_unit": 13.0, "static_permittivity_tensor": [[19.6, 0, 0], [0, 19.6, 0], [0, 0, 13.7]], "electronic_permittivity_tensor": [[5.49, 0, 0], [0, 5.49, 0], [0, 0, 4.87]], "born_charges_e": [{"site": "Ca", "mean": 2.91, "tensor": [[2.52, 0, 0], [0, 2.52, 0], [0, 0, 3.69]]}, {"site": "Sc", "mean": 3.35, "tensor": [[3.67, 0, 0], [0, 3.67, 0], [0, 0, 2.72]]}, {"site": "S1", "mean": -2.51, "tensor": [[-3.18, 0, 0], [0, -3.18, 0], [0, 0, -1.18]]}, {"site": "S2", "mean": -2.05, "tensor": [[-1.76, 0, 0], [0, -1.76, 0], [0, 0, -2.64]]}, {"site": "F", "mean": -1.7, "tensor": [[-1.25, 0, 0], [0, -1.25, 0], [0, 0, -2.6]]}], "infrared_active_frequencies_cm-1": [49, 128, 163, 210, 260, 270, 323, 464], "permittivity_that_each_adds": [1.42, 1.06, 2.81, 4.04, 0.4, 1.1, 1.47, 0.0], "other_optical_frequencies_cm-1": [87, 117, 157, 194, 220, 242, 252, 281, 370, 463], "highest_polar_longitudinal_frequency_cm-1": 472}, "structure": {"origin_choice": 2, "cell": {"a": 3.747, "c": 13.193}, "sites": [["Ca", "2c", 0.25, 0.25, 0.1031], ["Sc", "2c", 0.25, 0.25, 0.6191], ["S", "2c", 0.25, 0.25, 0.4098], ["S", "2c", 0.25, 0.25, 0.7957], ["F", "2a", 0.75, 0.25, 0]], "relaxed_in": "r²SCAN", "starting_structure": "a calculated one from the Alexandria database"}, "ground_state": {"method": "r²SCAN", "program": "dft", "energy_above_hull_meV_per_atom": 70, "magnetic_order": "none"}, "notes_on_the_results": {"notes": ["The k-mesh may be coarse for the vibrations. It wasn't refined further, since a small error in their forces would change the static permittivity by under 4%.", "The least direct gap is only 0.54 eV in r²SCAN, whose gaps are usually too narrow, so the electronic permittivity and the figures that grow with it may be too large. In our tests r²SCAN's ε∞ was 7% above measurement in GaAs, but 29% in Cu₂O, whose band edge has d states.", "Of the 12.3 that the ions add to the mean permittivity, 4.04 comes from the vibration at 210 cm⁻¹ (kinetic energy 65% S and 34% Sc), 2.81 from that at 163 cm⁻¹ (68% S, 16% Ca and 14% F) and 1.47 from that at 323 cm⁻¹ (40% F, 35% S and 19% Ca). The lowest vibration that adds 0.1 or more is at 49 cm⁻¹ (36% Sc, 28% S, 24% Ca and 12% F), and adds 1.42. The polar vibrations' mean frequency, weighted by what each adds and taken over inverse squares, is 117 cm⁻¹.", "The lowest optical vibration's kinetic energy is 36% Sc, 28% S, 24% Ca and 12% F, and the highest one's 39% S, 28% Sc and 26% F.", "The structure's symmetry forbids piezoelectricity.", "The remaining notes are on the crystal's structure and ground state.", "In r²SCAN, a gap as narrow as this crystal's is often half the real one, or less."]}, "run_times": {"this_property": ["r²SCAN DFPT Γ-point phonons, permittivity and Born charges with their ground state (10 atoms, 196 k-points, further k-points of its own for the field's response): 51 s on 16 vCPUs (Intel Xeon)."]}}